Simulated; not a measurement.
{"material": "amorphous C₆₂H₂₁Si₁₇ at 2.788 g/cm³", "family": "covalent amorphous films", "design": {"base": "C", "second": "H", "second_percent": 21, "third": "Si", "third_percent": 17, "fourth": null, "fourth_percent": 0, "packing": 105}, "nominal_atomic_percent": {"C": 62.0, "H": 21.0, "Si": 17.0}, "method": "One cell of this glass, which learned potentials quenched from the melt and DFT then relaxed. One cell's values scatter about the glass's. Springs hindered gas molecules from forming while it was hot, and where there is Si they also hinder any O from bonding to C or H. The density is an input. So fast a quench leaves far more dangling bonds than a real film has, and the composition may really crystallise or unmix. VASP then calculated the cells in r²SCAN+rVV10 at one k-point, without spin. A cell counts as relaxed if no force is over 0.15 eV/Å. A learned potential proposes how the ions follow a strain or a field, and directions in which it slides are pinned. That can leave one cell's modulus a fifth too high. The moduli are Voigt's averages, an upper bound. Neighbours are counted within 0.4 Å of the sum of their covalent radii but not across four-membered rings, and their means are over the atoms other than hydrogen. The mean bond length averages each kind of bond's median, and leaves out bonds to hydrogen. The formation energy is from the elements' crystals and molecules, whose runs had their own cutoff and k-meshes, with no correction. The electrons' responses are plain r²SCAN's. The spectrum is of independent electrons on a finer mesh, with the empty bands raised by HSE06's shift. The index is at 633 nm, from ε∞ in a finite field, with that spectrum's dispersion. A defect's absorption can pull a cell's index below √ε∞.", "check_against_measurements": {"summary": "Against measurements on deposited films, at their measured densities, this method's mean error, and its root-mean-square error in a change, were: Young's modulus 15% high and 31% (9 cases, and 4 with no value); index 31% high and 76% (10 cases, and 7 with no value); dielectric constant κ 4% low and 23% (13 cases, and 1 with no value). Over amorphous materials of all sorts, they were 1% high and 2% for 50 bond lengths, and 1% high and 13% for 53 coordination numbers. The index did no better than predicting no change. No formation energy or thermal conductivity was compared.", "properties": {"Young's modulus": {"bar": "missed, with an error in a change of 31%, against a bar of 22% and 143% for predicting no change", "least_change_taken_as_resolved": "37%"}, "dielectric constant κ": {"bar": "missed, with an error in a change of 23%, against a bar of 15% and 40% for predicting no change", "least_change_taken_as_resolved": "27%"}, "mean bond length": {"bar": "missed, with an error in a change of 2.7% among films, against a bar of 2% and 22% for predicting no change", "least_change_taken_as_resolved": "4%"}, "mean coordination number": {"bar": "missed, with an error in a change of 13% (15% among films), against a bar of 10% and 69% for predicting no change", "least_change_taken_as_resolved": "17%"}}, "failed": {"refractive index": "an error in a change of 76%, against a bar of 3.5% and 18% for predicting no change"}}, "atoms_in_the_cell": {"C": 72, "H": 24, "Si": 20}, "density_g_per_cm3": 2.788, "youngs_modulus_gpa": 301.947, "mean_coordination": 3.761, "mean_bond_length_angstrom": 1.688, "formation_energy_ev_per_atom": 0.425, "pressure_gpa": 15.285, "bulk_modulus_gpa": 203.883, "shear_modulus_gpa": 120.473, "hse06_gap_between_levels_at_gamma_ev": 0.428, "failures": ["It gave no response to a field. Its ε∞ was very uneven or far too large, as a level in the gap can make it, and is left out."], "structure_from_the_learned_potential": {"cubic_cell_side_angstrom": 9.525, "positions_angstrom": {"C": [[8.906, 6.394, 0.896], [6.238, 5.146, 6.227], [7.778, 1.509, 3.622], [4.289, 3.729, 3.964], [0.307, 2.629, 6.592], [2.333, 1.702, 4.631], [3.562, 4.565, 5.027], [0.186, 5.218, 5.034], [9.511, 2.101, 5.305], [9.117, 4.914, 0.662], [8.335, 3.961, 1.524], [6.431, 6.638, 6.257], [4.271, 2.345, 8.785], [3.479, 8.298, 1.832], [5.86, 2.326, 5.265], [0.632, 1.644, 2.978], [2.28, 7.543, 8.342], [4.467, 7.854, 7.312], [1.097, 5.389, 8.027], [2.722, 2.662, 2.436], [7.534, 7.006, 5.348], [3.606, 5.95, 2.92], [5.569, 3.445, 4.607], [3.244, 7.009, 7.363], [3.992, 2.795, 7.379], [4.265, 7.385, 2.756], [7.43, 1.146, 8.005], [6.71, 5.382, 3.786], [0.935, 1.885, 4.289], [4.685, 3.36, 0.189], [8.075, 7.27, 3.013], [9.461, 8.722, 6.14], [2.318, 4.756, 7.791], [2.834, 8.677, 4.961], [1.698, 2.574, 6.84], [9.474, 6.965, 2.3], [1.019, 5.931, 2.7], [7.267, 1.369, 0.025], [0.864, 5.099, 3.735], [4.888, 1.22, 5.3], [6.843, 4.076, 1.507], [3.541, 5.558, 7.74], [6.996, 0.119, 3.786], [7.493, 6.513, 4.052], [3.47, 2.428, 3.716], [0.027, 7.347, 9.362], [8.829, 1.298, 2.525], [7.191, 2.253, 5.832], [4.141, 0.996, 9.15], [8.257, 7.935, 6.052], [2.362, 5.751, 1.899], [4.235, 1.115, 3.906], [0.988, 8.235, 0.655], [2.547, 3.403, 7.47], [1.079, 6.72, 8.434], [1.768, 1.576, 2.016], [8.125, 8.727, 3.341], [8.812, 3.127, 7.436], [5.329, 7.653, 6.023], [2.906, 0.354, 4.095], [8.512, 8.289, 8.822], [6.323, 4.631, 4.839], [4.58, 4.746, 2.697], [8.74, 9.328, 2.133], [6.47, 0.125, 7.408], [6.14, 5.071, 2.443], [7.487, 2.478, 7.25], [8.186, 1.989, 4.95], [0.482, 8.458, 2.002], [3.897, 1.484, 6.505], [2.434, 1.528, 6.112], [3.285, 5.895, 4.437]], "H": [[4.268, 6.669, 0.278], [7.001, 4.701, 6.864], [2.056, 3.254, 0.163], [0.044, 6.245, 5.328], [2.264, 6.193, 4.633], [0.769, 8.072, 6.43], [2.854, 8.869, 6.023], [1.896, 8.153, 4.773], [0.643, 4.663, 0.813], [8.766, 4.689, 5.127], [7.095, 2.289, 3.288], [2.625, 4.067, 5.244], [8.124, 5.801, 7.855], [8.898, 8.826, 4.093], [5.289, 7.264, 2.38], [0.854, 4.772, 5.763], [1.893, 0.602, 6.305], [4.011, 5.547, 8.721], [2.732, 6.941, 6.403], [8.713, 3.986, 2.553], [1.552, 4.279, 3.766], [0.267, 9.322, 5.302], [6.705, 3.097, 7.717], [1.985, 3.407, 2.76]], "Si": [[2.54, 7.212, 0.701], [6.115, 4.585, 9.308], [4.597, 0.146, 7.63], [6.013, 2.426, 1.137], [4.726, 9.267, 0.848], [9.15, 0.166, 7.756], [7.573, 9.135, 0.665], [8.696, 2.223, 0.881], [6.208, 9.357, 5.552], [4.16, 7.471, 4.626], [1.649, 9.38, 8.823], [1.347, 1.917, 0.247], [7.246, 7.828, 7.588], [7.059, 6.723, 1.433], [8.979, 4.676, 8.33], [4.541, 4.483, 6.632], [5.591, 0.716, 2.677], [3.435, 4.03, 1.421], [2.14, 9.356, 2.518], [5.488, 7.371, 9.097]]}}, "structure_relaxed_by_dft": {"cubic_cell_side_angstrom": 9.525, "positions_angstrom": {"C": [[8.917, 6.396, 0.892], [6.244, 5.152, 6.178], [7.769, 1.529, 3.638], [4.327, 3.734, 3.932], [0.298, 2.585, 6.65], [2.337, 1.707, 4.657], [3.566, 4.545, 4.993], [0.19, 5.187, 5.019], [9.508, 2.097, 5.346], [9.136, 4.924, 0.647], [8.365, 3.948, 1.494], [6.409, 6.639, 6.246], [4.261, 2.381, 8.772], [3.475, 8.326, 1.825], [5.85, 2.347, 5.293], [0.619, 1.658, 3.013], [2.299, 7.544, 8.357], [4.459, 7.861, 7.299], [1.086, 5.432, 7.959], [2.717, 2.672, 2.462], [7.517, 7.034, 5.348], [3.622, 5.961, 2.907], [5.609, 3.438, 4.568], [3.234, 7.015, 7.351], [3.992, 2.826, 7.368], [4.283, 7.4, 2.747], [7.421, 1.117, 8.027], [6.744, 5.385, 3.738], [0.934, 1.9, 4.324], [4.677, 3.371, 0.208], [8.113, 7.288, 3.034], [9.443, 8.747, 6.167], [2.311, 4.773, 7.751], [2.793, 8.662, 4.945], [1.691, 2.563, 6.87], [9.474, 6.966, 2.275], [1.014, 5.931, 2.669], [7.241, 1.334, 0.05], [0.874, 5.114, 3.716], [4.892, 1.225, 5.304], [6.859, 4.034, 1.482], [3.538, 5.579, 7.716], [7.025, 0.114, 3.818], [7.499, 6.528, 4.034], [3.497, 2.424, 3.707], [0.032, 7.351, 9.368], [8.829, 1.307, 2.548], [7.184, 2.283, 5.866], [4.123, 1.051, 9.15], [8.315, 7.842, 6.094], [2.373, 5.743, 1.877], [4.242, 1.104, 3.914], [0.991, 8.24, 0.656], [2.548, 3.422, 7.468], [1.066, 6.746, 8.408], [1.746, 1.599, 2.059], [8.168, 8.737, 3.387], [8.799, 3.115, 7.491], [5.31, 7.661, 6.01], [2.899, 0.365, 4.114], [8.496, 8.281, 8.857], [6.37, 4.625, 4.793], [4.607, 4.762, 2.672], [8.764, 9.341, 2.174], [6.483, 0.079, 7.398], [6.163, 5.087, 2.379], [7.466, 2.468, 7.301], [8.173, 2.026, 4.971], [0.48, 8.469, 2.01], [3.908, 1.516, 6.508], [2.445, 1.532, 6.134], [3.295, 5.887, 4.417]], "H": [[4.349, 6.611, 0.318], [6.996, 4.683, 6.814], [1.969, 3.209, 0.082], [0.072, 6.206, 5.365], [2.272, 6.171, 4.637], [0.786, 8.154, 6.473], [2.784, 8.837, 6.015], [1.856, 8.135, 4.726], [0.67, 4.677, 0.787], [8.759, 4.666, 5.087], [7.069, 2.285, 3.282], [2.624, 4.04, 5.185], [8.07, 5.761, 7.815], [8.949, 8.841, 4.132], [5.3, 7.267, 2.361], [0.847, 4.698, 5.733], [1.925, 0.593, 6.352], [3.982, 5.539, 8.706], [2.697, 6.963, 6.402], [8.736, 3.96, 2.532], [1.609, 4.335, 3.767], [0.244, 9.331, 5.312], [6.673, 3.096, 7.772], [1.989, 3.414, 2.817]], "Si": [[2.544, 7.23, 0.712], [6.107, 4.577, 9.321], [4.583, 0.169, 7.628], [5.991, 2.392, 1.165], [4.693, 9.294, 0.82], [9.123, 0.159, 7.783], [7.578, 9.102, 0.728], [8.688, 2.201, 0.865], [6.182, 9.354, 5.551], [4.141, 7.473, 4.616], [1.623, 9.378, 8.815], [1.362, 1.86, 0.286], [7.271, 7.73, 7.62], [7.077, 6.793, 1.394], [8.992, 4.693, 8.321], [4.543, 4.494, 6.595], [5.602, 0.658, 2.687], [3.445, 4.029, 1.43], [2.13, 9.357, 2.536], [5.385, 7.447, 9.058]]}}, "run_times": ["melt and quenches on learned NEPs in LAMMPS, and an anneal on PET-MAD-S 1.6, 6 runs (113 to 116 atoms): 5,766 to 6,343 s each on 4 vCPUs (AMD EPYC).", "r²SCAN+rVV10 relaxation in VASP, 5 runs (113 to 116 atoms): 268 to 409 s each on 16 vCPUs (AMD EPYC, Intel Xeon).", "r²SCAN response to a field in VASP, with no result, 2 runs: 2,161 to 3,716 s each on 16 vCPUs (AMD EPYC, Intel Xeon).", "r²SCAN+rVV10 elastic constants in VASP, 5 runs (113 to 116 atoms): 430 to 692 s each on 16 vCPUs (AMD EPYC, Intel Xeon).", "HSE06 levels in VASP, 3 runs (113 to 116 atoms): 42 to 98 s each on 16 vCPUs (AMD EPYC, Intel Xeon).", "r²SCAN optical spectrum in VASP, 3 runs (113 to 116 atoms): 283 to 365 s each on 16 vCPUs (AMD EPYC).", "r²SCAN response to a field in VASP (116 atoms): 727 s on 16 vCPUs (Intel Xeon).", "r²SCAN+rVV10 force constants in VASP (116 atoms): 346 s on 16 vCPUs (Intel Xeon)."]}